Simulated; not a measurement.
{"formula": "TiRhPt4", "space_group": "C2/m", "property": "Bader charges", "method": {"name": "r²SCAN, with Bader's analysis of the density", "program": "our DFT code", "known_error": "In our tests on over 100 crystals, our DFT code's and VASP's mean charges of an element differed by 0.01 e in the median, and by about 0.3 e at most, in perchlorates, where our DFT code's match a calculation with all the electrons."}, "notes": ["Sites are numbered by element in the order of the structure's list, and are given only where an element's atoms differ by 0.05 e or more.", "A Bader charge is not an oxidation state: in a salt it's usually smaller, and in an alloy it also counts how the atoms share the space.", "Our own script averages the atoms' charges, and gives any maximum of the density on a bond between two like atoms of a non-metal or metalloid to those atoms.", "Electrons between the atoms, as in an electride, count as an atom's unless the density has a maximum there.", "The values leave out spin–orbit coupling."], "values": {"mean_charges_e": {"Ti": 1.67, "Rh": 0.03, "Pt": -0.43}, "charges_of_unlike_sites_e": {"Pt1": -0.48, "Pt2": -0.37}, "mean_basin_volumes_Å3": {"Ti": 8.8, "Rh": 14.2, "Pt": 16.6}}, "structure": {"cell": {"a": 4.783, "b": 8.348, "c": 4.755, "beta": 109.61}, "sites": [["Ti", "2a", 0, 0, 0], ["Rh", "2d", 0, 0.5, 0.5], ["Pt", "4g", 0, 0.3363, 0], ["Pt", "4h", 0, 0.1643, 0.5]], "relaxed_in": "r²SCAN", "starting_structure": "a calculated one from the Alexandria database"}, "ground_state": {"method": "r²SCAN", "program": "our DFT code", "energy_above_hull_meV_per_atom": 44, "magnetic_order": "none"}, "run_times": {"this_property": ["Our DFT code, r²SCAN single point with Bader charges (6 atoms, 972 k-points): 41 s on 4 vCPUs (AMD EPYC)."]}}